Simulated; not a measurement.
{"formula": "Rh3Tl2S2", "space_group": "R-3m", "property": "Bader charges", "method": {"name": "r²SCAN, with Bader's analysis of the density", "program": "our DFT code", "known_error": "In our tests on over 100 crystals, our DFT code's and VASP's mean charges of an element differed by 0.01 e in the median, and by about 0.3 e at most, in perchlorates, where our DFT code's match a calculation with all the electrons."}, "notes": ["A Bader charge is not an oxidation state: in a salt it's usually smaller, and in an alloy it also counts how the atoms share the space.", "Our own script averages the atoms' charges, and gives any maximum of the density on a bond between two like atoms of a non-metal or metalloid to those atoms.", "Electrons between the atoms, as in an electride, count as an atom's unless the density has a maximum there.", "The values leave out spin–orbit coupling."], "values": {"mean_charges_e": {"Rh": 0.02, "Tl": 0.52, "S": -0.56}, "mean_basin_volumes_Å3": {"Rh": 16.3, "Tl": 21.2, "S": 20.1}}, "structure": {"cell": {"a": 5.689, "c": 14.077}, "sites": [["Rh", "9d", 0.5, 0, 0.5], ["Tl", "3a", 0, 0, 0], ["Tl", "3b", 0, 0, 0.5], ["S", "6c", 0, 0, 0.2805]], "relaxed_in": "r²SCAN", "starting_structure": "a calculated one from the Materials Project"}, "ground_state": {"method": "r²SCAN", "program": "our DFT code", "energy_above_hull_meV_per_atom": 0, "magnetic_order": "none"}, "run_times": {"this_property": ["Our DFT code, r²SCAN single point with Bader charges (7 atoms, 9×9×9 k-mesh): 18 s on 4 vCPUs (AMD EPYC)."]}}